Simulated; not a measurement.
{"formula": "La3BiPN", "space_group": "P2_1/m", "property": "orbital make-up of the electronic states", "method": {"name": "r²SCAN+rVV10, with Löwdin's projections of the states", "program": "our DFT code", "known_error": "In our tests on 61 crystals, our DFT code and VASP agreed within 0.05 eV on a centre and 1 point on a share nine times in ten, but another choice of orbitals often changes a share by 10 to 60% of itself, and typically moves a centre by 0.1 eV, or by 0.3 for an early metal's d and 0.7 for a metal's p."}, "notes": ["Our DFT code projects the states on free atoms' orbitals, made orthogonal by Löwdin's method, and our own script averages over energy, so counts and shares are approximate.", "A shell's centre is the mean energy of the middle 80% of its filled states, over all its element's atoms, and its marks are the means around their 10% and 90% points. Its count includes its share of the bonds, so a formally empty shell has one too.", "What a shell has below the lowest energy that is counted, as in the 2s bands of N, O and F, is left out, so its count can be short.", "Energies are from the Fermi level, and states are counted down to −12 eV, or −17 for Bi 6s. A shell may have gaps between its marks, so its centre is a mean and needn't be a level. Weight in a distant band can pull a mark far out, and the centre too.", "Densities of states are of both spins, and are converged to about 5%, except beside narrow peaks and in dips. Those at the Fermi level are averaged over about 0.1 eV, so beside a steep edge they take in its tail.", "The rest of the states lies in shells that aren't named, such as most elements' outer s, or in no orbital, as between the atoms. Most metals' empty p shells aren't projected on, so their neighbours' counts and shares take in part of that weight.", "The d shell of La is wide enough to take in part of the neighbours' states, so its weight in the filled states and at the Fermi level can be too high.", "The f shell of La is empty in the free atom, so its count is mixed in from other states, and its weight in the filled states and at the Fermi level depends much on the projection.", "These states are calculated without spin–orbit coupling, which would split Bi 6p."], "caution": "The crystal's structure or ground state is in some doubt; see the notes after the results.", "structure": {"cell": {"a": 9.009, "b": 4.375, "c": 9.627, "beta": 104.38}, "sites": [["La", "2e", 0.059, 0.25, 0.3364], ["La", "2e", 0.3349, 0.25, 0.9742], ["La", "2e", 0.6038, 0.25, 0.3409], ["Bi", "2e", 0.6978, 0.25, 0.7343], ["P", "2e", 0.159, 0.25, 0.6423], ["N", "2e", 0.5893, 0.25, 0.1055]], "relaxed_in": "r²SCAN+rVV10", "starting_structure": "a calculated one from the Alexandria database"}, "values": {"filled_shells": {"La 5d": {"electrons_per_atom": 1.8, "centre_eV": -2.47, "lower_mark_eV": -7.5, "upper_mark_eV": -1.1}, "La 4f": {"electrons_per_atom": 0.2, "centre_eV": -1.76, "lower_mark_eV": -4.5, "upper_mark_eV": -0.7}, "Bi 6s": {"electrons_per_atom": 1.6, "centre_eV": -10.09, "lower_mark_eV": -10.3, "upper_mark_eV": -9.8}, "Bi 6p": {"electrons_per_atom": 3.8, "centre_eV": -1.46, "lower_mark_eV": -2.7, "upper_mark_eV": -0.7}, "P 3p": {"electrons_per_atom": 3.8, "centre_eV": -2.22, "lower_mark_eV": -3.0, "upper_mark_eV": -1.3}, "N 2p": {"electrons_per_atom": 3.8, "centre_eV": -2.32, "lower_mark_eV": -3.1, "upper_mark_eV": -1.3}}, "states_at_the_fermi_level_per_eV_per_atom": 0.034, "mean_states_per_eV_per_atom_in_ranges_from_the_fermi_level": {"−1.5 to 0 eV": 0.52, "−0.3 to 0 eV": 0.063, "0 to 0.3 eV": 0.047, "0 to 1.5 eV": 0.4}, "shares_at_the_fermi_level_percent": {"Bi 6p": 41, "La 5d": 36, "La 4f": 10, "P 3p": 7, "N 2p": 2, "the rest": 3}, "states_at_the_fermi_level_per_eV_per_atom_of_its_element": {"La 5d": 0.024, "La 4f": 0.006, "Bi 6s": 0.0, "Bi 6p": 0.083, "P 3p": 0.015, "N 2p": 0.005}}, "ground_state": {"method": "r²SCAN+rVV10", "program": "our DFT code", "energy_above_hull_meV_per_atom": 110, "magnetic_order": "none"}, "notes_on_the_results": {"notes": ["Within 1.5 eV of the Fermi level the density of states, per eV and atom and averaged over about 0.1 eV, is highest (1.20) at −1.30 eV. Within 1.5 eV of the Fermi level it is lowest (0.024) at +0.05 eV.", "The remaining notes are on the crystal's structure and ground state.", "The ground state's bands, in r²SCAN+rVV10, touch or overlap only slightly, and that functional can close a real gap."]}, "run_times": {"this_property": ["Our DFT code, r²SCAN+rVV10 single point with density of states (12 atoms, 128 k-points, 840-point k-mesh for the density of states): 61 s on 16 vCPUs (AMD EPYC)."]}}